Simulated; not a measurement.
{"material": "amorphous Sb₁₉Se₄₇S₃₄", "nominal_atomic_percent": {"S": 34.0, "Sb": 19.0, "Se": 47.0}, "how_its_cells_were_made": "A learned potential (a NEP) cooled 6 melts of about 100 atoms (starting temperature 1200 K) at 0.7 K/ps, under 0.3 GPa, and another, PET-MAD, annealed them. VASP, in r²SCAN+rVV10 without spin, then relaxed each glass's atoms and volume at 0 K. The melts were cooled under a load, which was chosen to bring six trial glasses near their measured densities. So fast a quench leaves more disorder than a real glass has, and the composition may really crystallise or unmix.", "cell": "Number 4 of 6. One cell's values scatter about the glass's.", "atoms_in_the_cell": {"S": 35, "Sb": 20, "Se": 48}, "structure": {"method": "A learned potential's quench, last relaxed in r²SCAN+rVV10 by our DFT code.", "cubic_cell_side_angstrom": 14.351, "positions_angstrom": {"S": [[8.38, 7.45, 12.66], [5.52, 12.95, 1.55], [0.37, 6.77, 14.27], [4.74, 12.68, 12.44], [0.86, 12.04, 10.23], [11.88, 12.42, 5.07], [7.19, 2.48, 11.87], [5.26, 10.39, 4.09], [1.95, 0.28, 4.83], [8.44, 4.18, 4.06], [7.7, 9.13, 9.59], [10.59, 7.31, 7.54], [8.25, 12.24, 13.67], [4.55, 10.67, 9.49], [10.44, 10.32, 11.61], [13.35, 2.35, 5.39], [13.34, 3.6, 8.98], [11.53, 5.49, 13.8], [13.26, 11.66, 3.73], [13.95, 5.22, 3.42], [9.81, 3.82, 6.94], [13.06, 0.23, 2.0], [1.57, 1.04, 8.14], [9.59, 9.47, 0.85], [11.26, 13.5, 1.67], [2.3, 12.7, 1.15], [11.89, 12.27, 8.61], [11.84, 11.88, 0.67], [4.88, 0.96, 9.77], [4.89, 8.51, 6.93], [2.57, 3.08, 0.13], [14.0, 9.93, 12.78], [14.2, 7.35, 6.59], [5.58, 2.07, 4.43], [9.21, 0.67, 4.99]], "Sb": [[10.13, 14.14, 11.2], [5.92, 4.15, 13.24], [9.82, 8.06, 10.72], [1.38, 10.06, 8.72], [12.36, 10.65, 6.82], [12.13, 5.99, 6.07], [14.28, 7.54, 11.95], [9.03, 7.5, 5.63], [9.65, 3.4, 9.31], [1.88, 11.12, 12.33], [14.34, 0.28, 6.39], [12.59, 11.05, 10.67], [7.11, 13.93, 3.4], [3.3, 1.62, 6.47], [7.35, 10.83, 1.19], [6.69, 3.38, 2.6], [6.43, 13.92, 13.83], [0.82, 3.03, 3.95], [6.41, 11.42, 10.99], [7.76, 2.71, 5.95]], "Se": [[5.02, 12.88, 6.57], [8.73, 13.62, 6.63], [11.2, 7.47, 4.12], [11.51, 7.58, 13.1], [4.7, 8.31, 4.74], [3.72, 12.45, 8.5], [6.31, 7.58, 11.92], [13.2, 1.62, 9.98], [9.21, 7.56, 1.76], [8.22, 9.96, 6.12], [2.39, 4.0, 5.78], [1.71, 10.82, 2.14], [8.97, 10.43, 8.28], [8.05, 1.32, 1.66], [12.41, 13.33, 12.04], [6.99, 6.13, 7.89], [5.6, 9.67, 12.71], [13.72, 4.92, 13.61], [7.79, 5.47, 9.95], [7.77, 4.7, 0.54], [10.32, 1.99, 12.61], [8.76, 11.92, 3.05], [7.36, 7.78, 3.08], [3.97, 5.95, 1.18], [3.31, 0.83, 11.35], [11.81, 4.81, 10.0], [7.82, 0.78, 8.23], [13.38, 8.92, 9.26], [11.12, 1.01, 8.97], [0.95, 13.08, 13.81], [2.48, 4.16, 12.6], [4.46, 4.85, 3.13], [12.61, 2.01, 13.25], [2.58, 8.11, 11.22], [12.2, 10.34, 2.35], [2.55, 9.19, 0.66], [4.66, 8.24, 1.33], [4.71, 2.28, 0.39], [2.89, 7.45, 7.36], [0.55, 11.25, 6.59], [6.0, 2.86, 10.03], [3.84, 11.91, 4.76], [12.5, 2.2, 1.27], [1.31, 6.63, 3.48], [3.07, 6.54, 9.48], [1.86, 2.62, 10.87], [5.83, 4.41, 6.91], [0.35, 8.37, 4.7]]}}, "density": {"method": "The volume that VASP's r²SCAN+rVV10 gave after the learned potential's quench.", "known_error": "It was about 4% under the measured density in 32 chalcogenide glasses and films.", "g_per_cm3": 4.13}, "thermal_conductivity": {"method": "Calculated by the harmonic theory of Allen and Feldman, in r²SCAN+rVV10 without spin, by our plane-wave PAW DFT code. That relaxed the cell's atoms again at its volume, to 0.003 eV/Å, and found its force constants by perturbation theory, at 300 eV and Γ. They were interpolated to 4×4×4 wavevectors. The long-ranged forces of the Born charges are left out in this cell, where the filled and empty levels at that k-point, which may be a defect's, lie within 0.5 eV, and the levels there are smeared by 0.05 eV. A mode's diffusivity sums its couplings to the others by the heat flux, and we gave that sum's delta function a Gaussian's standard deviation of 0.4 meV, which is four spacings of the lower half of the modes. The modes have Bose–Einstein statistics, and the structure is frozen at every temperature. Anharmonicity, the long free paths of sound waves, any electrons' heat and a film's interfaces are left out.", "known_error": "It usually reads low, and it failed its check on changes. For about 35 chalcogenide glasses and films at room temperature, it gave a median of about 0.75 of the measured value, and 0.6 to 1.15 for eight in ten. Most bulk selenides read about 0.7, as did Ge₂Sb₂Te₅, the best-measured film, while one laboratory's films and two Te-rich glasses mostly read high. It followed the changes among bulk Ge–Ga–Se glasses, but among like tellurides it did worse than assuming none. Other temperatures are unchecked, and many such glasses soften or crystallise below 600 K.", "cautions": ["Some of these results are doubtful; see the notes after them."], "at_300_k_w_per_m_k": 0.145, "along_x_y_and_z_at_300_k_w_per_m_k": [0.131, 0.138, 0.167], "by_temperature_w_per_m_k": {"100 K": 0.133, "150 K": 0.14, "200 K": 0.143, "250 K": 0.144, "300 K": 0.145, "400 K": 0.146, "500 K": 0.146, "600 K": 0.147}, "notes_on_the_results": {"cautions": ["In this cell, some interpolated modes away from Γ are imaginary, and are left out."]}}, "run_times": ["r²SCAN+rVV10 relaxation, perturbation theory and Allen–Feldman sums in our DFT code (103 atoms): 902 s on 16 vCPUs (AMD EPYC)."]}